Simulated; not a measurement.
{"formula": "Mg2P2O7", "space_group": "C2/m", "property": "point defect", "of": {"defect": "interstitial H"}, "method": {"name": "r²SCAN supercell at one k-point, searched from several starting structures in PBEsol, corrected for its size, and set against HSE06's band edges", "program": "VASP 6.6.1, with our DFT code for the band edges and the permittivity, and pydefect 0.10.1 for the correction", "known_error": "Hydrogen's levels were 0.07 eV from measured ones on average in eight semiconductors, though in wide gaps it came out deep where a shallow state is also seen; formation energies were 0.5 eV off for Schottky and Frenkel pairs, nearly all in halides, and a like calculation of neutral oxygen vacancies was 0.8 eV off."}, "notes": ["Charges from +1 to −1 were calculated, in a supercell of 88 atoms whose images lie 9.8 Å apart. There, at one mean-value k-point, away from Γ, VASP relaxed eleven defect structures with PBEsol, and then, with r²SCAN, the best at each charge that the defect held. A relaxation stops, often at its first step in the second functional, once it is predicted to gain under 4 meV more in the first or 8 meV in the second, and that gain is counted. One that runs out of steps may have up to 50 meV left. The size correction (after Kumagai and Oba) uses a static permittivity of 6.1 to 11.6 by axis.", "Only its likeliest places were calculated, so a lower one may have been missed. Only the nearest neighbours are listed, so longer bonds may be left out. HSE06 often makes so wide a gap too narrow, by a few tenths of an eV or, in the widest, by over 2 eV, so levels may lie further from one edge or both than is given, and one just inside the true gap may be missed. The edges' error also passes into the formation energies of charged states, and of those with a shallow or localised carrier.", "The remaining notes are on the crystal's structure and ground state.", "The gap in r²SCAN is typically 20 to 30% too narrow, by our tests."], "caution": "Some of these results are doubtful; see the notes after them.", "values": {"host_band_gap_eV": 7.5, "stable_charges": [1, -1], "transition_levels": [{"charges": "+1/-1", "above_valence_band_eV": 4.35, "below_conduction_band_eV": 3.15}], "formation_energy_with_fermi_level_at_valence_band_top_eV": {"+1": -2.14, "-1": 6.55}, "formation_energy_with_fermi_level_in_mid_gap_eV": 1.6, "growth_for_these_energies": {"favours_the_defect": "most", "chemical_potentials_from_elements_at_0_K_eV": {"H": -0.71}, "in_equilibrium_with": ["H₂ gas at 1000 K and 1 bar"]}}, "structure": {"cell": {"a": 6.462, "b": 8.288, "c": 4.507, "beta": 103.66}, "sites": [["Mg", "4g", 0, 0.3121, 0], ["P", "4i", 0.2198, 0, 0.4065], ["O", "2c", 0, 0, 0.5], ["O", "4i", 0.3811, 0, 0.7131], ["O", "8j", 0.2264, 0.1524, 0.2203]], "relaxed_in": "r²SCAN", "starting_structure": "a calculated one from the Materials Project"}, "ground_state": {"method": "r²SCAN", "program": "our DFT code", "energy_above_hull_meV_per_atom": 0, "magnetic_order": "none"}, "notes_on_the_results": {"notes": ["Aligned by the mean electrostatic potential, HSE06's valence-band top lies 0.88 eV below r²SCAN's, and its conduction-band bottom 0.31 eV above r²SCAN's, whose gap is 6.31 eV with the supercell's settings. Unless it is said below, a deep level stays put while those edges move, so its depth changes by that edge's shift.", "The level (+1/−1) takes more than one electron at once (negative U), and there the charge 0 lies 1.90 eV higher.", "At a charge of +1, it has 2 O at 1.13 to 1.32 Å. At a charge of −1, it has 1 P at 1.38 Å, and one O atom has moved 1.1 Å away from it.", "With the Fermi level at the valence-band top, the formation energy is 4.11 eV at a charge of 0. By these runs that charge is never stable.", "H₂ is taken as no richer than at 1000 K and 1 bar, and all else is at 0 K. Steam and hydrogen's other gaseous compounds are counted only as solids at 0 K, so in a crystal that hydrogen reduces easily the true formation energy is higher. With the Fermi level less than 2.14 eV above the valence-band top, or less than 0.94 eV below the conduction-band bottom, its energy is below zero, so it would form until it had pushed the Fermi level back.", "Another form of this crystal is 4 meV per atom lower, so this one may be unstable to a distortion that this supercell can't hold."]}, "run_times": {"this_property": ["Our DFT code, r²SCAN single point (11 atoms, 80 k-points): 5 s on 4 vCPUs (AMD EPYC).", "Our DFT code, HSE06 single point with band energies (11 atoms, 48 k-points, bands at 2 k-points): 16 s on 16 vCPUs (AMD EPYC).", "Our DFT code, r²SCAN single point with band energies (11 atoms, 192 k-points, bands at 4 k-points): 6 s on 4 vCPUs (AMD EPYC).", "Our DFT code, r²SCAN DFPT Γ-point phonons, permittivity and Born charges with their ground state (11 atoms, 80 k-points, further k-points of its own for the field's response): 13 s on 16 vCPUs (AMD EPYC).", "pydefect, finite-size charge corrections, 11 runs: 2 to 3 s each on 4 vCPUs (AMD EPYC), summing to 32 s.", "Its runs, timed or not, include those on the perfect crystal, and any on an element, but not those behind its hull of competing phases."]}}